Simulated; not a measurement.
{"formula": "Ba2AuSe", "space_group": "Cmcm", "property": "electric field gradients and quadrupole couplings", "method": {"name": "r²SCAN+rVV10", "program": "dft", "known_error": "These runs use's own PAW data, which differ from the ground state's."}, "notes": ["The gradients are for atoms at rest. Vzz is the tensor's principal value of largest size. A coupling is the size of eQVzz/h, for the isotope's tabulated quadrupole moment Q (Stone, IAEA, INDC(NDS)-0833, 2021). A site's number counts its element's sites in the structure's order.", "Spin–orbit coupling is left out, which can move the gradients at and beside Au. In our tests it moved some heavy elements' by next to nothing, and Bi's in Bi₂Se₃ by over half."], "caution": "Some of these results are doubtful; see the notes after them.", "structure": {"cell": {"a": 4.559, "b": 25.678, "c": 4.761}, "sites": [["Ba", "4c", 0, 0.0632, 0.25], ["Ba", "4c", 0, 0.3157, 0.25], ["Au", "4c", 0, 0.4629, 0.25], ["Se", "4c", 0, 0.1891, 0.25]], "relaxed_in": "r²SCAN+rVV10", "starting_structure": "a calculated one from the Alexandria database"}, "values": {"sites": {"Ba1": {"Vzz_1e21_V_per_m2": 2.25, "asymmetry": 0.19, "isotope": "137Ba", "quadrupole_coupling_size_MHz": 12.9, "highest_NQR_line_MHz": 6.47}, "Ba2": {"Vzz_1e21_V_per_m2": 4.14, "asymmetry": 0.55, "isotope": "137Ba", "quadrupole_coupling_size_MHz": 23.6, "highest_NQR_line_MHz": 12.4}, "Au": {"Vzz_1e21_V_per_m2": 13.4, "asymmetry": 0.07, "Vzz_axis": "along a", "isotope": "197Au", "quadrupole_coupling_size_MHz": 177, "highest_NQR_line_MHz": 88.7}, "Se": {"Vzz_1e21_V_per_m2": 0.99, "asymmetry": 0.56}}}, "ground_state": {"method": "r²SCAN+rVV10", "program": "dft", "energy_above_hull_meV_per_atom": 56, "magnetic_order": "none"}, "notes_on_the_results": {"notes": ["By Löwdin's projections in the DFT code, Au's d orbitals hold 9.72 electrons, and dxy + dx²−y² − (dxz + dyz)/2 − dz² is +0.01, with z along the axis of Vzz. These counts move charge from anions to cations, so they compare only between sites with like neighbours, and to about 0.03 electron. A positive imbalance makes Vzz more positive, but uneven p orbitals, which aren't counted, often outweigh it.", "The gradient at Au is less sure than the known error says. Those of linear gold(I) were 11 to 38% too small, and those of square-planar gold(III) up to 1.9 mm/s off, most of all where the measured one is near zero.", "At Ba1, Ba2 and Se, a coarser mesh of k-points may change the gradient by up to a quarter, or by 0.04 × 10²¹ V/m² where it is small."]}, "run_times": {"this_property": ["r²SCAN+rVV10 single point with electric field gradients (8 atoms, 1,440 k-points): 2.0 min on 4 vCPUs (Intel Xeon).", "r²SCAN+rVV10 single point with electric field gradients on a coarser k-mesh as a check (8 atoms, 720 k-points): 38 s on 4 vCPUs (Intel Xeon).", "r²SCAN+rVV10 single point (8 atoms, 432 k-points): 15 s on 16 vCPUs (AMD EPYC).", "Together these used 15 vCPU-minutes."]}}